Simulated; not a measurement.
{"formula": "In2Ti2O7", "space_group": "C2/m", "property": "point defect", "of": {"defect": "Cl on O's site", "site": ["O", "8j", 0.2322, 0.1699, 0.2062]}, "method": {"name": "HSE06 supercell at one k-point, with the atoms held where r²SCAN left them after a search in PBEsol, and corrected for its size", "program": "VASP 6.6.1, with our DFT code for the band gap and the permittivities, and pydefect 0.10.1 for the correction"}, "notes": ["Only the nearest neighbours are listed, so longer bonds may be left out.", "In such a compound of Ti, HSE06's gap may be too wide as well as too narrow, and the levels' depths err with it.", "The remaining notes are on the crystal's structure and ground state.", "In a wide-gap oxide of Ti, V, Nb, Ta, Mo or W, the gap in r²SCAN is typically 0 to 15% below the measured edge of absorption, by our tests."], "caution": "Some of these results are doubtful; see the notes after them.", "values": {"host_band_gap_eV": 4.86, "stable_charges": [1, 0], "further_charges_may_be_stable": true, "transition_levels": [{"charges": "+1/0", "above_valence_band_eV": 4.0, "below_conduction_band_eV": 0.86}]}, "structure": {"cell": {"a": 6.493, "b": 9.064, "c": 5.208, "beta": 100.72}, "sites": [["In", "4g", 0, 0.3117, 0], ["Ti", "4i", 0.2501, 0, 0.3994], ["O", "2c", 0, 0, 0.5], ["O", "4i", 0.429, 0, 0.7271], ["O", "8j", 0.2322, 0.1699, 0.2062]], "relaxed_in": "r²SCAN", "starting_structure": "a calculated one, made by putting other elements into a structure from the Materials Project or the Crystallography Open Database and relaxing it with the learned potential PET-OMat"}, "ground_state": {"method": "r²SCAN", "program": "our DFT code", "energy_above_hull_meV_per_atom": 33, "magnetic_order": "none"}, "notes_on_the_results": {"notes": ["Charges from +1 to −1 were calculated, in a supercell of 66 atoms whose images lie 10.4 Å apart. There, at one mean-value k-point, away from Γ, VASP relaxed 14 defect structures with PBEsol, and then, with r²SCAN, the best at each charge that the defect held. A relaxation stops, often at its first step in the second functional, once it is predicted to gain under 4 meV more in the first or 8 meV in the second, and that gain is counted. One that runs out of steps may have up to 50 meV left. The size correction (after Kumagai and Oba) uses a static permittivity of 10.6 to 18.1 by axis. Of three sites it is on the one that is lowest at a charge of +1, by 0.37 and 0.60 eV in PBEsol. Its other charges were started only there, and on another site its levels may differ.", "VASP then ran HSE06 on four of the defect's structures and on the perfect cell, with the atoms held. Those are the states that were stable in r²SCAN or might become so, and the hybrid hasn't tested any other charge. The valence-band top is the perfect cell's highest level, moved by r²SCAN's step from its k-point to the true top, and the gap of 4.9 eV is HSE06's by our DFT code.", "As the Fermi level rises through the gap, the defect's charge goes from +1 to 0. (+1/0) lies 4.00 eV above the valence-band top and 0.86 eV below the conduction-band bottom. No negative state was found to be stable in the gap (but no starting structure put a second electron into the first one's distortion).", "Counting from the valence-band top, the study from r²SCAN's energies, in the same gap, has (+1/0) at 3.79 eV. That study's energy at a charge of 0 isn't plain r²SCAN's, whose self-interaction tends to spread a carrier. The trapped electron's energy is taken from its orbital, as calculated in the same structure without that carrier.", "At a charge of +1, it has 1 Ti at 2.34 Å, 2 In at 2.52 to 2.68 Å and 1 O at 2.79 Å, where O had 1 Ti at 1.83 Å, 2 In at 2.12 to 2.21 Å and 1 O at 2.65 Å, and lies 0.7 Å off the site. At a charge of 0, with one unpaired electron and 80% of the atoms' spin on one Ti, it has 1 Ti at 2.36 Å, 2 In at 2.50 to 2.65 Å and 1 O at 2.86 Å, where O had 1 Ti at 1.83 Å, 2 In at 2.12 to 2.21 Å and 1 O at 2.65 Å, and lies 0.7 Å off the site.", "At a charge of 0, HSE06 leaves a force of 0.7 eV/Å, net of any in the perfect cell, on an atom, so that state might gain up to some tenths of an eV by relaxing. With self-interaction taken out, the study in r²SCAN traps an electron 1.08 eV from the conduction-band bottom, at a charge of 0. Methods can differ by half an eV or more on such a carrier, even on one structure."], "on_the_method": {"known_error": "Twenty donors' levels were 0.13 eV from measured ones on average, but the eight deeper than 0.1 eV were 0.3 off and the worst 1.2."}}, "run_times": {"this_property": ["Our DFT code, r²SCAN single point (11 atoms, 64 k-points): 7 s on 4 vCPUs (AMD EPYC).", "Our DFT code, HSE06 single point with band energies (11 atoms, 36 k-points, bands at 5 k-points): 35 s on 16 vCPUs (AMD EPYC).", "Our DFT code, r²SCAN single point with band energies (11 atoms, 144 k-points, bands at 4 k-points): 9 s on 4 vCPUs (AMD EPYC).", "Our DFT code, r²SCAN DFPT Γ-point phonons, permittivity and Born charges with their ground state (11 atoms, 64 k-points, further k-points of its own for the field's response): 20 s on 16 vCPUs (AMD EPYC).", "pydefect, finite-size charge corrections, 21 runs: 2 to 3 s each on 4 vCPUs, summing to 49 s.", "Its runs, timed or not, include those on the perfect crystal, and the semilocal search for the defect's structures."]}}